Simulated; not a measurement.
{"material": "amorphous SiO₂/largely crystalline HfO₂ with an oxide layer of 75% W and 25% Ce", "family": "dipole layers between amorphous silica and largely crystalline hafnia", "design": {"dopant": "W", "codopant": "Ce", "share": 25}, "added_cations_1e14_per_cm2": {"Ce": 1.81, "W": 5.44}, "method": "Learned potentials made this structure. NEP89 quenched the two films, and PET-MAD relaxed them, and then, with every mass set to 25 u, melted the middle of the stack at 5000 K, held it at 3200 K for 4.5 ps, cooled it to 1400 K in 9 ps and then to 100 K, and relaxed it. r²SCAN at 500 eV (PAW, Γ point, dipole correction) then relaxed it for up to 12 steps, towards 0.12 eV/Å. Atoms tagged 0 stayed where the potentials put them, and those tagged 2 moved as one body. The undoped stacks' and crystalline oxides' values were calculated beforehand in the DFT code, with the same PAW files. A threshold shift is the vacuum step of a blank, which is the same stack with a layer of HfO₂, less this stack's.", "check_against_measurements": "This method missed its check: for six elements, differences between mean shifts were 0.32 V off, where 0.25 was allowed and predicting no change gives 0.44. That supports a large change's direction, and not its size. The other quantities are unchecked. No measured shift was compared for Ce. No measured shift was compared for W.", "limits": "There is no silicon channel, gate metal or fixed charge, and the layer was put at the interface by hand. The potentials have no explicit long-range electrostatics. PET-MAD's energies favour large dipoles more than r²SCAN's do, so it probably exaggerates differences between layers. The slab's free faces can set its gap. The melt's height is fixed by an assumed volume for each oxide, which the added thickness mostly repeats.", "note": "This is one small glass. Its step scatters from glass to glass by 0.6 to 1.2 V, depending on the layer, so only the mean of many is a prediction. A state's shares are as the DFT code divides it among the atoms, and another division would give other shares.", "zero_of_the_shifts": "The blank only adds HfO₂ to HfO₂, which should shift nothing, yet its vacuum step lies 0.26 ± 0.05 V from that of the stack with no layer, for an unknown cause. So the zero of these shifts is unsure by about that much, and those from the blank were mostly more negative than the measured ones.", "threshold_shift_of_all_cells_V": {"mean": -0.38, "standard_error": 0.066, "cells": 123, "mean_from_the_stack_with_no_layer": -0.108}, "r2SCAN": {"vacuum_step_hafnia_less_silica_eV": -1.225, "slab_gap_eV": 1.445, "highest_filled_state_shares": {"O": 0.96, "Si": 0.0, "Hf": 0.04, "W": 0.01, "Ce": 0.0}, "lowest_empty_state_shares": {"O": 0.03, "Si": 0.0, "Hf": 0.0, "W": 0.0, "Ce": 0.96}, "threshold_shift_V": -0.367, "largest_force_left_eV_per_angstrom": 0.173, "dopants": {"Ce": {"effective_coordination_number": 4.95, "oxygen_bond_angstrom": 2.217, "share_of_its_oxygens_on_Si": 0.5, "share_of_its_oxygens_on_Hf": 0.0}, "W": {"effective_coordination_number": 4.11, "oxygen_bond_angstrom": 1.812, "share_of_its_oxygens_on_Si": 0.19, "share_of_its_oxygens_on_Hf": 0.5}}, "Si_O_Si_bridges": 43, "oxygens_on_one_Si": 10, "O_O_bonds": 0}, "structure_from_the_learned_potentials": {"cell_angstrom": [10.5, 10.5, 30.0], "elements": "O O O Si O Si O Si O O O Si Si O Si O Si O O Si O O O Si Si O O O Si Si O Si O Si O Si O Si O Si O O Si O Si O O O O Si O O O O O O O O O O Si O Si O Si O O O O O Si O O O O O Hf O Hf Hf Hf Hf O O O O Hf O O Hf O O Hf O O Hf O O Hf O O O Hf O O O O Hf O Hf Hf O O O Hf O Hf O Hf O Hf O O Hf O O O O O O O O O O Hf Hf O Hf O Hf O O Hf O W Ce O O O O W O O O O O O O Ce O W O O O O O W W O O O W O O", "tags": "000101100101110000010110110111000110101010011011010010101100001101010001111121112211212122222212221121112121221222111212111222212112112122122112111111111111111111111111111111", "positions_angstrom": [[5.747, 2.725, 7.46], [1.735, 3.892, 5.491], [0.318, 4.396, 7.638], [6.126, 3.238, 8.943], [6.294, 5.914, 7.32], [4.972, 3.836, 12.776], [8.537, 3.891, 12.591], [0.259, 4.372, 6.011], [9.318, 0.576, 5.23], [8.309, 6.21, 11.934], [5.131, 6.697, 5.224], [9.896, 8.862, 11.301], [0.588, 4.906, 9.157], [0.316, 2.402, 11.92], [8.843, 1.992, 5.89], [10.344, 5.91, 5.607], [7.461, 5.685, 8.422], [9.013, 8.357, 5.87], [1.593, 8.544, 7.594], [6.657, 9.068, 10.92], [6.5, 4.325, 5.269], [5.738, 8.983, 9.547], [10.229, 10.309, 11.981], [5.953, 2.95, 5.871], [1.519, 8.045, 9.127], [6.186, 7.774, 11.804], [3.918, 0.04, 8.457], [9.79, 4.906, 10.179], [9.411, 5.028, 11.78], [4.293, 8.967, 8.811], [9.634, 3.344, 5.4], [9.035, 6.769, 6.072], [1.346, 0.962, 8.262], [8.594, 3.634, 14.185], [5.822, 2.508, 12.417], [6.416, 5.857, 5.691], [0.33, 8.736, 9.945], [2.049, 9.017, 6.111], [6.457, 1.994, 9.923], [10.226, 0.905, 8.293], [6.923, 6.338, 9.808], [4.352, 7.884, 7.563], [3.193, 3.701, 6.22], [1.306, 6.418, 9.154], [6.78, 6.31, 11.442], [0.735, 9.336, 5.254], [3.047, 8.326, 9.714], [5.734, 5.179, 12.057], [9.304, 1.963, 7.459], [6.684, 1.525, 11.458], [8.743, 6.346, 7.644], [9.842, 10.011, 7.566], [3.256, 6.457, 15.469], [4.4, 3.028, 5.306], [8.301, 8.942, 10.796], [3.531, 5.275, 6.7], [4.924, 4.164, 9.507], [1.785, 4.068, 9.824], [7.236, 1.981, 5.555], [2.794, 10.474, 6.219], [9.833, 9.723, 5.966], [7.792, 6.409, 5.116], [9.783, 1.244, 11.4], [8.255, 1.518, 11.846], [3.943, 6.858, 6.327], [9.78, 1.147, 9.798], [7.516, 4.09, 8.739], [10.418, 7.748, 12.333], [2.828, 7.73, 5.513], [3.059, 2.506, 7.342], [2.815, 0.906, 7.571], [6.232, 10.471, 11.606], [8.506, 0.853, 18.936], [5.205, 4.967, 16.947], [9.176, 5.524, 20.933], [7.437, 8.394, 19.383], [0.526, 5.591, 24.453], [2.278, 5.465, 21.016], [9.313, 4.106, 19.428], [0.504, 1.359, 20.781], [2.277, 8.256, 23.349], [7.525, 5.592, 24.453], [9.707, 9.123, 17.379], [0.511, 8.093, 19.474], [7.526, 6.844, 22.87], [8.326, 0.838, 16.315], [9.275, 8.255, 23.352], [5.714, 2.565, 21.26], [7.523, 4.12, 23.066], [5.772, 3.004, 23.355], [0.524, 9.37, 23.066], [9.274, 4.444, 24.881], [7.526, 0.34, 24.459], [7.523, 1.594, 22.878], [9.329, 0.189, 21.135], [0.525, 0.339, 24.46], [5.78, 9.692, 24.881], [2.275, 4.442, 24.883], [2.248, 4.098, 19.458], [2.264, 2.771, 21.134], [7.528, 9.373, 23.062], [5.747, 7.936, 21.23], [7.526, 6.766, 20.708], [5.632, 0.54, 15.207], [5.77, 1.636, 24.832], [3.979, 2.771, 19.213], [2.273, 6.884, 24.821], [0.509, 6.579, 20.769], [5.775, 6.887, 24.823], [4.024, 5.592, 24.451], [5.53, 4.021, 18.839], [4.021, 4.119, 23.063], [9.273, 9.691, 24.884], [9.276, 1.634, 24.832], [2.271, 9.29, 19.6], [2.055, 1.776, 13.994], [9.799, 1.604, 17.603], [2.272, 1.632, 24.834], [9.348, 9.369, 19.582], [5.772, 4.446, 24.877], [4.0, 1.471, 20.762], [5.964, 5.502, 20.346], [10.068, 2.93, 14.514], [2.273, 3.002, 23.358], [0.525, 6.843, 22.868], [4.025, 6.844, 22.868], [2.277, 9.69, 24.879], [4.017, 10.433, 19.415], [9.277, 6.885, 24.825], [0.566, 0.094, 19.098], [2.41, 7.981, 21.175], [0.525, 1.592, 22.876], [10.375, 6.437, 16.492], [4.197, 8.017, 19.199], [9.273, 3.004, 23.357], [4.089, 6.577, 20.704], [4.022, 1.593, 22.876], [5.778, 8.256, 23.349], [9.234, 8.018, 21.218], [4.027, 0.339, 24.459], [4.029, 9.372, 23.065], [9.34, 2.795, 21.174], [7.594, 1.633, 20.707], [0.525, 4.119, 23.066], [3.765, 4.83, 15.852], [1.393, 6.781, 13.646], [0.561, 5.227, 19.2], [6.007, 9.829, 17.757], [2.025, 4.453, 14.376], [8.254, 5.73, 18.514], [1.132, 3.107, 13.516], [0.461, 2.66, 19.136], [0.907, 8.671, 14.925], [8.431, 4.963, 15.062], [0.283, 5.029, 12.643], [2.72, 6.586, 12.144], [9.231, 3.49, 17.391], [7.338, 2.712, 14.605], [3.384, 5.261, 10.517], [4.74, 4.032, 14.384], [6.742, 1.588, 15.957], [2.653, 4.094, 17.024], [3.848, 5.281, 19.136], [3.495, 3.782, 12.102], [2.211, 0.243, 21.048], [7.384, 3.295, 19.494], [5.646, 9.275, 19.323], [8.734, 5.91, 16.681], [7.793, 7.276, 16.33], [6.171, 0.127, 20.512], [2.164, 9.024, 17.487], [0.735, 9.426, 16.518], [6.0, 2.5, 17.305], [0.676, 0.722, 16.332]]}, "structure_after_r2SCAN": {"cell_angstrom": [10.5, 10.5, 30.0], "elements": "O O O Si O Si O Si O O O Si Si O Si O Si O O Si O O O Si Si O O O Si Si O Si O Si O Si O Si O Si O O Si O Si O O O O Si O O O O O O O O O O Si O Si O Si O O O O O Si O O O O O Hf O Hf Hf Hf Hf O O O O Hf O O Hf O O Hf O O Hf O O Hf O O O Hf O O O O Hf O Hf Hf O O O Hf O Hf O Hf O Hf O O Hf O O O O O O O O O O Hf Hf O Hf O Hf O O Hf O W Ce O O O O W O O O O O O O Ce O W O O O O O W W O O O W O O", "tags": "000101100101110000010110110111000110101010011011010010101100001101010001111121112211212122222212221121112121221222111212111222212112112122122112111111111111111111111111111111", "positions_angstrom": [[5.747, 2.725, 7.46], [1.735, 3.892, 5.491], [0.318, 4.396, 7.638], [6.189, 3.166, 8.944], [6.294, 5.914, 7.32], [5.036, 3.789, 12.613], [8.783, 3.866, 12.469], [0.259, 4.372, 6.011], [9.318, 0.576, 5.23], [8.375, 6.19, 11.902], [5.131, 6.697, 5.224], [9.944, 8.87, 11.305], [0.647, 4.926, 9.124], [0.502, 2.38, 11.816], [8.843, 1.992, 5.89], [10.344, 5.91, 5.607], [7.461, 5.685, 8.422], [9.013, 8.357, 5.87], [1.593, 8.544, 7.594], [6.712, 9.037, 10.912], [6.5, 4.325, 5.269], [5.762, 8.962, 9.548], [10.309, 10.309, 11.962], [5.953, 2.95, 5.871], [1.551, 8.054, 9.121], [6.246, 7.751, 11.809], [3.918, 0.04, 8.457], [9.839, 4.976, 10.097], [9.553, 5.08, 11.71], [4.32, 8.979, 8.809], [9.634, 3.344, 5.4], [9.035, 6.769, 6.072], [1.346, 0.962, 8.262], [8.944, 3.639, 14.065], [5.895, 2.48, 12.282], [6.416, 5.857, 5.691], [0.356, 8.718, 9.936], [2.049, 9.017, 6.111], [6.609, 1.9, 9.85], [10.226, 0.905, 8.293], [6.93, 6.352, 9.792], [4.352, 7.884, 7.563], [3.193, 3.701, 6.22], [1.385, 6.425, 9.103], [6.843, 6.295, 11.427], [0.735, 9.336, 5.254], [3.073, 8.339, 9.704], [5.775, 5.155, 11.958], [9.304, 1.963, 7.459], [6.81, 1.475, 11.41], [8.743, 6.346, 7.644], [9.842, 10.011, 7.566], [3.771, 6.602, 15.11], [4.4, 3.028, 5.306], [8.355, 8.912, 10.79], [3.531, 5.275, 6.7], [4.986, 4.045, 9.562], [1.854, 4.091, 9.766], [7.236, 1.981, 5.555], [2.794, 10.474, 6.219], [9.833, 9.723, 5.966], [7.792, 6.409, 5.116], [9.896, 1.264, 11.394], [8.358, 1.504, 11.859], [3.943, 6.858, 6.327], [9.791, 1.131, 9.794], [7.516, 4.09, 8.739], [10.491, 7.762, 12.333], [2.828, 7.73, 5.513], [3.059, 2.506, 7.342], [2.815, 0.906, 7.571], [6.315, 10.443, 11.588], [9.286, 1.249, 18.457], [5.757, 5.111, 16.581], [9.925, 5.904, 20.44], [8.214, 8.762, 18.86], [1.298, 5.995, 23.946], [3.021, 5.877, 20.552], [10.092, 4.478, 18.93], [1.245, 1.739, 20.28], [3.049, 8.659, 22.841], [8.297, 5.996, 23.946], [10.53, 9.335, 16.895], [1.293, 8.455, 18.997], [8.298, 7.248, 22.362], [9.054, 0.986, 15.901], [10.047, 8.659, 22.844], [6.431, 3.0, 20.643], [8.295, 4.524, 22.558], [6.544, 3.408, 22.848], [1.296, 9.774, 22.558], [10.046, 4.848, 24.373], [8.298, 0.743, 23.952], [8.295, 1.997, 22.37], [10.078, 0.561, 20.642], [1.297, 0.742, 23.952], [6.552, 10.096, 24.373], [3.047, 4.846, 24.375], [2.967, 4.445, 19.017], [2.986, 3.137, 20.683], [8.3, 9.777, 22.554], [6.52, 8.383, 20.707], [8.301, 7.128, 20.219], [6.137, 0.619, 14.932], [6.542, 2.04, 24.324], [4.601, 3.042, 18.744], [3.045, 7.288, 24.313], [1.264, 6.947, 20.284], [6.547, 7.291, 24.315], [4.796, 5.995, 23.944], [6.251, 4.22, 18.549], [4.794, 4.522, 22.555], [10.045, 10.094, 24.376], [10.049, 2.038, 24.324], [3.01, 9.679, 19.096], [2.446, 1.909, 13.733], [10.47, 2.009, 17.007], [3.044, 2.036, 24.326], [10.135, 9.736, 19.085], [6.544, 4.85, 24.37], [4.717, 1.795, 20.28], [6.745, 5.883, 19.94], [10.468, 3.048, 14.329], [3.045, 3.405, 22.85], [1.297, 7.247, 22.36], [4.797, 7.248, 22.36], [3.05, 10.093, 24.371], [4.807, 10.734, 18.955], [10.049, 7.289, 24.318], [1.33, 0.433, 18.623], [3.237, 8.385, 20.648], [1.297, 1.995, 22.368], [10.97, 6.603, 15.657], [5.115, 8.337, 18.636], [10.045, 3.407, 22.849], [4.859, 6.952, 20.22], [4.794, 1.996, 22.368], [6.55, 8.659, 22.841], [9.997, 8.408, 20.708], [4.799, 0.743, 23.951], [4.802, 9.775, 22.557], [10.116, 3.175, 20.685], [8.386, 2.006, 20.206], [1.297, 4.522, 22.558], [4.247, 5.003, 15.619], [1.598, 6.863, 13.561], [1.306, 5.618, 18.725], [6.896, 10.388, 17.351], [2.271, 4.582, 14.252], [9.024, 6.147, 18.001], [1.559, 3.248, 13.225], [1.183, 3.02, 18.639], [1.667, 8.996, 14.469], [8.729, 5.09, 14.779], [0.489, 5.117, 12.464], [2.92, 6.542, 11.961], [9.927, 3.891, 16.923], [7.731, 2.747, 14.599], [3.474, 5.324, 10.366], [4.941, 3.97, 14.216], [7.275, 1.451, 15.903], [3.115, 4.366, 16.834], [4.641, 5.559, 18.77], [3.499, 3.752, 12.032], [2.96, 0.618, 20.547], [8.195, 3.689, 19.042], [6.461, 9.639, 18.881], [9.31, 6.202, 16.149], [8.396, 7.574, 15.761], [6.937, 0.483, 20.087], [2.965, 9.377, 16.999], [1.52, 9.788, 16.047], [6.637, 2.607, 17.136], [1.438, 1.076, 15.904]]}, "run_times": ["melt and quench of 2 cells with the learned potential PET-MAD, 64 runs (174 atoms): 2,205 to 5,605 s each on 4 vCPUs (AMD EPYC, Intel Xeon).", "r²SCAN relaxation, 128 runs (174 atoms): 479 to 16,549 s each on 16 vCPUs (AMD EPYC, Intel Xeon).", "HSE06 single point, 4 runs (174 atoms): 662 to 1,140 s each on 16 vCPUs (AMD EPYC, Intel Xeon)."]}